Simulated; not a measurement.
{"formula": "Ca2MnIr4Si3", "space_group": "P-4m2", "property": "magnetic moments under pressure", "method": {"name": "r²SCAN, from cells of slightly less and more volume with the shape and atoms relaxed, at 0 K", "program": "dft", "known_error": "In our tests of r²SCAN on three strongly magnetic metals, the net moment's fall with pressure was within 12% of the measured one in two of them, but three times too small in YFe₂, and in 29 crystals whose d ln m/d ln V was 1 or more, another meta-GGA found no magnetic order in half, and typically differed by a factor of two in the rest."}, "notes": ["The values leave out spin–orbit coupling.", "The remaining notes are on the crystal's structure and ground state.", "r²SCAN can give a metal moments that are too large, or that the real one lacks, and can choose the wrong order."], "values": {"log_moment_slope_with_log_volume": 0.55, "hydrostatic_bulk_modulus_GPa": 159}, "structure": {"cell": {"a": 4.117, "c": 9.987}, "sites": [["Ca", "2g", 0, 0.5, 0.2515], ["Mn", "1a", 0, 0, 0], ["Ir", "1c", 0.5, 0.5, 0.5], ["Ir", "1d", 0, 0, 0.5], ["Ir", "2g", 0, 0.5, 0.865], ["Si", "1b", 0.5, 0.5, 0], ["Si", "2g", 0, 0.5, 0.6246]], "relaxed_in": "r²SCAN", "starting_structure": "a calculated one from the Alexandria database"}, "ground_state": {"method": "r²SCAN", "program": "dft", "energy_above_hull_meV_per_atom": 0, "magnetic_order": "antiferromagnetic"}, "notes_on_the_results": {"notes": ["With 2% less and more volume (steps of 0.02 in ln V), and the shape and atoms relaxed, in the same magnetic order, the pressure changes by +3.32 and −3.03 GPa, which is a bulk modulus of 159 GPa. Each 1% of volume changes a by 0.33% and c by 0.34%.", "The integral of the spin density's size, which is 0.49 μB per atom, changes by −1.12% when squeezed and by +1.06% when stretched, so d ln m/d ln V is 0.55."]}, "run_times": {"this_property": ["r²SCAN relaxation in a fixed cell, 5 runs (20 atoms, 294 k-points, spin-polarised): from 70 s (3 steps) to 1.7 min (4 steps) on 16 vCPUs (AMD EPYC), summing to 6.7 min."]}}